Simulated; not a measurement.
{"formula": "BaZnAl2", "space_group": "R-3m", "property": "relaxed structure and formation energy", "method": {"name": "r²SCAN", "program": "dft", "known_error": "On alloys and other crystals with few anions or none in our tests, it missed measured formation enthalpies by 0.05 eV per atom and volumes by 1.5% on average. Its competing phases and elements may have used any of our builds. Put on one zero, their energies agreed within 0.13 meV per atom in nine of ten, but about one magnetic run in fifty ended in another state."}, "notes": ["A learned potential took the relaxation's first steps, and DFT finished it. No distortion of lower symmetry was looked for, except any that an order of spins or orbitals brings, so the crystal may be unstable against one.", "The hull is built from a list of measured and predicted phases of these elements, in the same method. Most of those were relaxed by a learned potential and then loosely by DFT, which in a few left the potential's cell as it was.", "The states at the Fermi level are averaged over about 0.1 eV.", "The formation energy is relative to bcc Ba, hcp Zn and fcc Al.", "Our list of phases has no other structure of this formula, so none was compared."], "values": {"formation_energy_eV_per_atom": -0.204, "energy_above_hull_meV_per_atom": 85, "cohesive_energy_eV_per_atom": 2.88, "band_gap_eV": 0.0, "states_at_fermi_level_per_eV_per_atom": 0.58, "unenhanced_sommerfeld_coefficient_mJ_per_K2_per_mol_of_atoms": 1.37, "density_g_per_cm3": 4.07, "volume_Å3_per_atom": 26.17, "magnetic_order": "none", "dimensions_of_bonding": 3, "is_polar": false, "nearest_neighbours_Å": {"Zn–Al": 2.61, "Ba–Al": 3.54}, "neighbours": {"Ba": "8 Al (6 at 3.54 and 2 at 3.89 Å), 6 Zn at 4.06 Å and 6 Ba at 4.35 Å", "Zn": "6 Al at 2.61 Å", "Al": "3 Zn at 2.61 Å, 3 Al at 2.88 Å and 3 Ba at 3.54 Å"}, "lowest_mixture_of_other_formulas": [{"formula": "BaZnAl3", "space_group": "I4mm", "share_of_atoms": 0.547, "formation_energy_eV_per_atom": -0.29, "structure_is_by_analogy": true}, {"formula": "Ba7Al10", "space_group": "R-3m", "share_of_atoms": 0.266, "formation_energy_eV_per_atom": -0.299, "structure_is_from": "the Materials Project"}, {"formula": "Ba2Zn9Al", "space_group": "C2", "share_of_atoms": 0.188, "formation_energy_eV_per_atom": -0.272, "structure_is_from": "our own calculations"}], "energy_above_that_mixture_meV_per_atom": 85}, "structure": {"cell": {"a": 4.354, "c": 19.134}, "sites": [["Ba", "3a", 0, 0, 0], ["Zn", "3b", 0, 0, 0.5], ["Al", "6c", 0, 0, 0.2034]], "relaxed_in": "r²SCAN", "before_relaxation": {"source": "a calculated one from the Alexandria database", "space_group": "R-3m", "cell": {"a": 4.403, "c": 18.901}, "sites": [["Ba", "3a", 0, 0, 0], ["Zn", "3b", 0, 0, 0.5], ["Al", "6c", 0, 0, 0.2035]]}}, "notes_on_the_results": {"notes": ["No lower state came from starting with parallel or opposed spins."]}, "run_times": {"relaxation_and_ground_state": ["The learned potential PET-MAD, first guess at the structure, which DFT may not use (4 atoms): 16 s on 4 vCPUs (AMD EPYC).", "r²SCAN single point, 8 runs: from 5 s (4 atoms, 338 k-points, light settings) to 15 s (8 atoms, 160 k-points, spin-polarised, light settings) on 4 vCPUs (AMD EPYC), summing to 65 s.", "r²SCAN single point (8 atoms, 196 k-points, spin-polarised, light settings): 7 s on 16 vCPUs (AMD EPYC).", "r²SCAN relaxation (4 atoms, 392 k-points, 5 steps): 14 s on 4 vCPUs (AMD EPYC).", "r²SCAN relaxation (4 atoms, 2,048 k-points, 4 steps): 13 s on 16 vCPUs (AMD EPYC).", "r²SCAN single point with band energies (4 atoms, 500 k-points, bands at 213 k-points): 12 s on 4 vCPUs (AMD EPYC).", "Together these used 12 vCPU-minutes."]}}